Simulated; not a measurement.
{"formula": "BaRuV2O8", "space_group": "P-3", "property": "altermagnetism and spin splitting", "method": {"name": "r²SCAN", "program": "dft", "known_error": "Its classing of a given order agreed with a second analysis for all 137 antiferromagnets in our tests, so it is as sure as the calculated order and structure."}, "notes": ["These values belong to the calculated collinear order, which may well not be the real one, and another order would have others.", "The remaining notes are on the crystal's structure and ground state.", "r²SCAN can choose the wrong magnetic order, or give one to a crystal that really has none."], "caution": "The crystal's structure or ground state is in some doubt; see the notes after the results.", "values": {"is_altermagnet": false, "largest_spin_moment_within_a_sphere_μB": 1.08}, "structure": {"cell": {"a": 5.33, "c": 7.288}, "sites": [["Ba", "1a", 0, 0, 0], ["Ru", "1b", 0, 0, 0.5], ["V", "2d", "1/3", "2/3", 0.2681], ["O", "2d", "1/3", "2/3", 0.0416], ["O", "6g", 0.0772, 0.32, 0.335]], "relaxed_in": "r²SCAN", "starting_structure": "a calculated one from the Alexandria database"}, "ground_state": {"method": "r²SCAN", "program": "dft", "energy_above_hull_meV_per_atom": 39, "magnetic_order": "antiferromagnetic"}, "notes_on_the_results": {"notes": ["In the calculated order, spins are opposed in 2/3 of the Ru–Ru pairs at 5.33 Å and in all at 7.29 Å. The real crystal's pattern can be another.", "It isn't an altermagnet, since a translation takes one spin's atoms to the other's, which makes the two spins' bands the same at every k-point. None of the orders that were searched is one.", "The remaining notes are on the crystal's structure and ground state.", "In its magnetic order, a distortion strains the crystal by up to 0.8% and shifts atoms by up to 0.07 Å, which is averaged out in the structure that is given.", "Without a U, the gap in r²SCAN of a compound with moments on an open d shell can be several times too narrow.", "The ground state leaves out spin–orbit coupling, which is strong on Ru, and can change or remove the moments, and with them the order and any gap."]}}